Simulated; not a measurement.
{"title": "Surface group's replacement, on hydroxylated wurtzite ZnO(0001), with 5.6 bridging OH per nm²: tBuOH replaces a surface OH with OtBu, releasing H₂O", "sort": "surface group's replacement", "process": "Steps of this sort occur in a surface's treatment before or during atomic layer deposition. These molecules and this surface are one of many combinations that were calculated for comparison, and need not be a working process.", "equation": "OH* + tBuOH → OtBu* + H₂O", "notation": "A star marks what is bound to the surface.", "surface": "hydroxylated wurtzite ZnO(0001), with 5.6 bridging OH per nm²", "molecules": ["tBuOH, tert-butanol", "H₂O, water"], "series": [{"series": "on several surfaces: tBuOH replaces a surface OH with OtBu, releasing H₂O", "what_changes": "the surface", "here": "hydroxylated wurtzite ZnO(0001), with 5.6 bridging OH per nm²"}, {"series": "on hydroxylated wurtzite ZnO(0001), with 5.6 bridging OH per nm²: HY replaces a surface OH with Y, releasing H₂O", "what_changes": "the molecule HY", "here": "tBuOH"}], "method": {"slab": "The slab was cut from the bulk crystal, with 4 bilayers, of which the lowest 2 are held. It has one OH for every two top Zn, at places that were sought with the learned potential PET-MAD and ranked in r²SCAN+rVV10. Its back has H on half of the O, which fills its bands. The cell has r²SCAN+rVV10's own lattice constants. The slab is undoped, so the field of the crystal's spontaneous polarisation isn't screened by carriers. For this record DFT relaxed all but the 54 held atoms of the slab's 114 (Zn₄₈H₁₂O₅₄), in a periodic cell of 11.17 by 11.17 Å at 120° (1.08 nm²) that is 27.5 Å high.", "dft": "Plane-wave PAW DFT in our DFT code, with a cutoff of 540 eV (around which the plane waves fade out), the Γ point alone, Gaussian smearing of 0.01 eV and a dipole correction. Each gas is one molecule in a box, at the same cutoff. Structures were converged on r²SCAN+rVV10's own forces, to 0.03 eV/Å unless a doubt says otherwise, by our optimiser, in which a learned potential only chooses the next point. Each energy is then a single point with a search for lower electronic states, magnetic ones included. The values in HSE06-D3(BJ), rev-vdW-DF2, RPBE and ωB97M-V are such single points on r²SCAN+rVV10's structures, and not those methods' own minima or saddles. RPBE has no dispersion term, so can put a state that dispersion binds, as it does a large adsorbed molecule, far too high.", "search": "Paths were searched with the potential PET-MAD (PET-MAD-S 1.6, learned from r²SCAN without spin), with D3(BJ) added. From 6 choices of reacting atoms it relaxed 250 poses with the bonds half made, tried to climb from 38 of them to saddles, and drove the bonds from 20 other starts, and found 41 paths, repeats included. The choices were of these sorts: in place of an OH bonded to three Zn, with the molecule's hydrogen going straight to the OH; in place of an OH bonded to three Zn, with the molecule's proton passed on by an OH bonded to three Zn. A second learned potential made 164 further searches for saddles and relaxed 200 poses of the adsorbed gas. The path that is given began as the second potential's proposal. 9 of the lowest paths were then tried in DFT. The record gives one that runs downhill from the gas if there is one, and otherwise the lowest, preferring those without side reactions. A lower path, or another reaction altogether, may exist. Any barrier between the gas and the path's start wasn't searched for in DFT.", "zero_point_terms": "They are harmonic, from the vibrations of 18 atoms at and around the reacting bonds, with all the others held. Each is for r²SCAN+rVV10's own states, and needn't suit a method whose value is between others. None is given for a value whose free molecule isn't wholly among those atoms.", "warnings": "The optimiser's points go through the program's interface for dynamics, which can warn of a trajectory's energy whenever the search jumps to an unrelated structure. A real change of electronic state at a given structure shows against its single point, and is then listed as a doubt."}, "known_errors": ["This sort of step hasn't been checked against measurements. Where 17 of our saddles' energies from the gas were set against experiments, mostly for small molecules on silicon and metals, r²SCAN+rVV10 was off by 0.38 eV on average (70% of their mean size), and too low in 16. On the same structures the error was 0.30 eV (55%) in rev-vdW-DF2, 0.28 eV (51%) in RPBE.", "In 97 random steps of this kind, searched with one potential, a second search with twice the tries found a path more than 0.1 eV lower, or one with no barrier, in 16, where barriers averaged 0.9 eV. Three slower ones hadn't ended, and neither search can find a mechanism that wasn't among its routes.", "On our structures, mostly of non-metals, VASP's single points repeated 133 of r²SCAN+rVV10's barriers to 0.008 eV on average (1% of their mean size), and 159 reaction energies to 0.012 eV (1%). A finer k-mesh moved such values by under 0.01 eV on average (under 1%), and by 0.17 eV at most.", "Energies are electronic ones, extrapolated to no smearing, with no zero-point, thermal or entropy terms and no spin–orbit coupling. They hold for this slab and coverage, and the slab's size wasn't varied for this case."], "doubts": ["Some of these results are doubtful; see the notes after them."], "reacting_bonds": {"site_and_mechanism": "in place of an OH bonded to three Zn, with the molecule's hydrogen going straight to the OH", "bonds_to_form": ["H129–O106", "Zn94–O119"], "bonds_to_break": ["O119–H129"], "bonds_free_to_break_or_stay": ["Zn92–O106", "Zn94–O106", "Zn102–O106"]}, "outcome": "No barrier was found along this path. DFT followed it downhill to the reacted state. It starts 0.17 eV below the reactants apart, with the gas's nearest atom 2.5 Å from one of the surface's. The gas can also stay whole, as the adsorbed complex, and the barrier from that is unknown. The path's largest rise is from the path's end to the products apart.", "values": [{"quantity": "barrier from the path's start to its end"}, {"quantity": "largest rise"}, {"quantity": "adsorption energy", "definition": "The energy of the adsorbed complex less that of the reactants apart. It's negative where the gas binds. The value includes a change of the surface's own, in which Zn102–O106 parted. Only places near the reacting sites were searched.", "eV": {"r²SCAN+rVV10": -1.32, "HSE06-D3(BJ)": -1.31, "rev-vdW-DF2": -1.11, "RPBE": -0.07, "ωB97M-V": -1.21}, "agreement": "The slab's 4 methods with dispersion agree on the sign, and span 0.21 eV, or 16% of r²SCAN+rVV10's value. RPBE, without dispersion, has the same sign as r²SCAN+rVV10."}, {"quantity": "reaction energy"}, {"quantity": "reaction energy to the lowest product found"}, {"quantity": "reaction energy before anything leaves"}, {"quantity": "desorption energy of what leaves"}], "notes": ["DFT's first path had no barrier, and ended on the surface, before anything left, at -1.34 eV from the reactants apart in r²SCAN+rVV10. It then tried the proposed paths whose products the potential put lower. That gave a path whose saddles and end reach -1.10 eV, and whose last energy, with any further reactions, is -0.25 eV. It was less sound or not clearly better, so this record gives the first. The first's last energy is +0.03 eV."], "states": {"about": "All of these are r²SCAN+rVV10's, unless a key names another method. An atom's number is its place in the cell, and a bonded neighbour is any atom within about 1.3 times the sum of the covalent radii, which at a saddle can be a mere contact. Energies count from the surface before the step, with any arriving gas far away. Stiff vibrations are the harmonic ones above 1300 cm⁻¹, of the atoms around the reacting bonds alone. A slab's gap and edges are those of the whole thin slab at its k-points, surface states and underside included, so they aren't the material's own. Where a molecule has no bound empty level, its LUMO is a state of its box. The dipole is the whole cell's, and is positive where its positive end is on top.", "in_order": [{"state": "the surface before the step", "is": "a minimum", "lengths_Å": {"Zn92–O106": 2.2, "Zn94–O106": 2.21, "Zn102–O106": 2.09}, "stiff_vibrations_per_cm": [3830, 3831, 3832], "bonded_neighbours_Å": {"Zn92": "O85 1.98, O83 2.05, O80 2.06, O106 2.20, O103 2.20", "Zn94": "O90 1.98, O80 2.05, O82 2.05, O105 2.20, O106 2.21", "Zn102": "O85 1.94, O90 1.94, O84 1.95, O106 2.09", "O106": "H112 0.96, Zn102 2.09, Zn92 2.20, Zn94 2.21"}, "bader_charges_e": {"Zn92": 1.34, "Zn94": 1.34, "Zn102": 1.29, "O106": -1.25}, "gap_eV": {"r²SCAN+rVV10": 1.57, "HSE06-D3(BJ)": 2.86}, "band_edges_from_the_vacuum_eV": {"r²SCAN+rVV10": {"highest_filled": -4.23, "lowest_empty": -2.67}, "HSE06-D3(BJ)": {"highest_filled": -4.99, "lowest_empty": -2.13}}, "dipole_e_Å": 0.35}, {"state": "the arriving gas", "is": "a molecule of C₄H₁₀O", "lengths_Å": {"O119–H129": 0.96}, "stiff_vibrations_per_cm": [1331, 3797], "bonded_neighbours_Å": {"O119": "H129 0.96, C116 1.44", "H129": "O119 0.96"}, "bader_charges_e": {"O119": -1.11, "H129": 0.55}, "homo_lumo_gap_eV": {"r²SCAN+rVV10": 6.24, "HSE06-D3(BJ)": 6.82}}, {"state": "the adsorbed complex", "is": "a minimum off the path, the lowest that was found with the gas whole, which may lie at another site", "energy_eV": -1.32, "lengths_Å": {"O119–H129": 1.06, "O119–Zn102": 2.05, "H129–O106": 1.42}, "stiff_vibrations_per_cm": [1565, 2058, 3645, 3824, 3838], "bonded_neighbours_Å": {"Zn102": "O84 1.93, O85 1.95, O90 1.95, O119 2.05", "O106": "H112 0.96, Zn94 1.97", "O119": "H129 1.06, C116 1.44, Zn102 2.05", "H129": "O119 1.06"}, "bader_charges_e": {"Zn102": 1.3, "O106": -1.24, "O119": -1.21, "H129": 0.64, "sum over the atoms from the gas": -0.02}, "gap_eV": {"r²SCAN+rVV10": 1.63, "HSE06-D3(BJ)": 2.94}, "dipole_e_Å": 0.09, "other_bonds_since_the_reactants": "Zn102–O119 formed, and Zn94–O105 parted"}, {"state": "the path's start", "is": "no minimum, but the point from which DFT's free relaxation began, as the potential's search placed it", "energy_eV": -0.17, "lengths_Å": {"H129–O106": 2.58, "Zn94–O119": 4.08, "O119–H129": 0.97, "Zn92–O106": 3.36, "Zn94–O106": 3.61, "Zn102–O106": 1.93}, "other_bonds_since_the_reactants": "Zn95–O103 parted"}, {"state": "the path's end", "is": "a minimum", "energy_eV": -1.35, "lengths_Å": {"H129–O106": 1.09, "Zn94–O119": 1.99, "O119–H129": 1.37, "Zn92–O106": 3.53, "Zn94–O106": 3.54, "Zn102–O106": 2.06}, "stiff_vibrations_per_cm": [1326, 1600, 1750, 3605, 3811, 3826], "bonded_neighbours_Å": {"Zn92": "O85 1.97, O83 1.99, O80 2.00, O103 2.07", "Zn94": "O90 1.98, O82 1.98, O119 1.99, O80 2.01", "Zn102": "O84 1.93, O85 1.94, O90 1.95, O106 2.06", "O106": "H112 0.96, H129 1.09, Zn102 2.06", "O119": "C116 1.42, Zn94 1.99", "H129": "O106 1.09"}, "bader_charges_e": {"Zn92": 1.3, "Zn94": 1.31, "Zn102": 1.3, "O106": -1.24, "O119": -1.22, "H129": 0.65}, "gap_eV": {"r²SCAN+rVV10": 1.64, "HSE06-D3(BJ)": 2.95}, "dipole_e_Å": 0.01, "other_bonds_since_the_reactants": "Zn94–O105 parted"}, {"state": "the surface after the step", "is": "a minimum", "lengths_Å": {"Zn94–O119": 1.91}, "stiff_vibrations_per_cm": [3447, 3834], "bonded_neighbours_Å": {"Zn92": "O85 1.97, O83 1.98, O80 1.99, O103 2.11", "Zn94": "O119 1.91, O82 2.00, O90 2.00, O80 2.04", "Zn102": "O90 1.88, O84 1.89, O85 1.90", "O119": "C116 1.40, Zn94 1.91"}, "bader_charges_e": {"Zn92": 1.31, "Zn94": 1.3, "Zn102": 1.25, "O119": -1.22}, "gap_eV": {"r²SCAN+rVV10": 1.57, "HSE06-D3(BJ)": 2.78}, "band_edges_from_the_vacuum_eV": {"r²SCAN+rVV10": {"highest_filled": -5.11, "lowest_empty": -3.54}, "HSE06-D3(BJ)": {"highest_filled": -5.87, "lowest_empty": -3.09}}, "dipole_e_Å": -0.21, "other_bonds_since_the_reactants": "Zn94–O105 parted"}, {"state": "the leaving gas", "is": "a molecule of H₂O", "lengths_Å": {"H129–O106": 0.96}, "stiff_vibrations_per_cm": [1641, 3809, 3913], "bonded_neighbours_Å": {"O106": "H112 0.96, H129 0.96", "H129": "O106 0.96"}, "bader_charges_e": {"O106": -1.13, "H129": 0.57}, "homo_lumo_gap_eV": {"r²SCAN+rVV10": 7.22, "HSE06-D3(BJ)": 7.97}}]}, "structures": {"about": "Positions in Å of the reacting groups and the atoms that hold them, with the vacuum along +z. The slab is periodic in its plane, so two bonded atoms may be printed a cell apart. The minima and saddles are r²SCAN+rVV10's.", "the path's start": "O80 1.74 6.42 15.08; O82 1.88 3.10 14.90; O83 1.82 9.73 14.97; O84 -3.86 6.43 14.91; O85 -1.03 7.89 14.58; O90 -1.00 4.90 14.67; Zn92 0.71 8.13 15.48; Zn94 0.79 4.67 15.44; Zn102 -1.97 6.42 15.49; O103 -0.42 9.12 16.85; O105 -0.15 3.28 16.68; O106 -1.60 6.58 17.37; H112 -2.40 6.45 17.89; C115 0.41 5.24 21.91; C116 1.28 5.44 20.68; C117 2.51 4.54 20.74; C118 1.69 6.90 20.54; O119 0.56 5.03 19.50; H120 0.11 4.19 21.99; H121 -0.49 5.86 21.86; H122 0.95 5.51 22.82; H123 2.21 3.49 20.78; H124 3.13 4.69 19.86; H125 3.10 4.76 21.63; H126 2.30 7.05 19.65; H127 0.81 7.55 20.46; H128 2.27 7.23 21.41; H129 -0.10 5.69 19.28", "the path's end": "O80 1.79 6.54 14.94; O82 1.79 3.14 14.98; O83 1.80 9.75 14.93; O84 -3.89 6.41 14.88; O85 -1.05 7.89 14.61; O90 -0.97 4.80 14.75; Zn92 0.72 8.16 15.42; Zn94 0.87 4.83 15.47; Zn102 -2.01 6.35 15.29; O103 -0.34 9.34 16.74; O105 -0.59 2.67 16.91; O106 -1.69 6.42 17.33; H112 -2.34 5.93 17.83; C115 0.62 5.13 19.75; C116 1.37 5.43 18.45; C117 2.53 4.45 18.28; C118 1.90 6.87 18.46; O119 0.46 5.25 17.37; H120 0.23 4.11 19.73; H121 -0.21 5.82 19.87; H122 1.28 5.24 20.62; H123 2.15 3.43 18.19; H124 3.10 4.68 17.37; H125 3.22 4.50 19.12; H126 2.42 7.09 17.53; H127 1.07 7.57 18.57; H128 2.59 7.03 19.29; H129 -0.74 5.91 17.44"}, "notes_on_the_results": {"doubts": ["The old group bridged, but at the path's end O119 has no bond to Zn92 and Zn102. "]}, "run_times": ["search for the step's paths with the learned potential PET-MAD and D3(BJ) (129 atoms): 6,081 s on 16 vCPUs (Intel Xeon).", "first guesses at the step's saddles with the learned potential PET-MAD and D3(BJ) (129 atoms): 447 s on 16 vCPUs (AMD EPYC).", "searches for saddles and their ends with a learned potential, and not DFT, 3 runs (129 atoms): 19 to 391 s each on one shared H100.", "turning groups about their bonds, with no energies: 3 s on 4 vCPUs (AMD EPYC).", "relaxations with a learned potential, and not DFT, 2 runs (126 to 129 atoms): 15 to 35 s each on one shared H100.", "checks of the proposed structures with the learned potential PET-MAD and D3(BJ), 2 runs (129 atoms): 33 to 240 s each on 8 vCPUs (Intel Xeon).", "r²SCAN+rVV10 relaxation in our DFT code, with the learned potential PET-MAD choosing the steps, 12 runs (114 to 129 atoms): 33 to 199 s each on 16 vCPUs (AMD EPYC, Intel Xeon).", "r²SCAN+rVV10 single point in our DFT code, with a search for lower electronic states, 17 runs (114 to 129 atoms): 41 to 492 s each on 16 vCPUs (AMD EPYC, AMD EPYC 9755, Intel Xeon, Intel Xeon 6975P-C).", "r²SCAN+rVV10 relaxation of a molecule in our DFT code, with the learned potential PET-MAD choosing the steps, 3 runs (3 to 15 atoms): 12 to 56 s each on 8 vCPUs (AMD EPYC, Intel Xeon).", "r²SCAN+rVV10 single point of a molecule in our DFT code, with a search for lower electronic states, 3 runs (3 to 15 atoms): 21 to 56 s each on 8 vCPUs (AMD EPYC, AMD EPYC 9755, Intel Xeon).", "r²SCAN+rVV10 search for saddles and their ends in our DFT code, with the learned potential PET-MAD choosing the steps, 2 runs (129 atoms): 555 to 3,596 s each on 16 vCPUs (Intel Xeon).", "search for the lowest product with the learned potential PET-MAD and D3(BJ) (129 atoms): 438 s on 16 vCPUs (AMD EPYC).", "rev-vdW-DF2 single point in our DFT code, with a search for lower electronic states, 2 runs (114 to 126 atoms): 48 to 67 s each on 16 vCPUs (AMD EPYC, AMD EPYC 9755).", "RPBE single point in our DFT code, with a search for lower electronic states, 2 runs (114 to 126 atoms): 33 to 45 s each on 16 vCPUs (AMD EPYC, Intel Xeon).", "HSE06-D3(BJ) single point in our DFT code, with a search for lower electronic states (126 atoms): 16 s on one H100.", "ωB97M-V single point in our DFT code, with a search for lower electronic states (126 atoms): 25 s on one H100.", "rev-vdW-DF2 single point of a molecule in our DFT code, with a search for lower electronic states, 3 runs (3 to 15 atoms): 15 to 36 s each on 8 vCPUs (AMD EPYC, AMD EPYC 9755, Intel Xeon).", "RPBE single point of a molecule in our DFT code, with a search for lower electronic states, 3 runs (3 to 15 atoms): 7 to 19 s each on 8 vCPUs (AMD EPYC, AMD EPYC 9755, Intel Xeon).", "HSE06-D3(BJ) single point of a molecule in our DFT code, with a search for lower electronic states, 3 runs (3 to 15 atoms): 19 to 36 s each on 8 vCPUs (AMD EPYC, AMD EPYC 9755, Intel Xeon).", "ωB97M-V single point of a molecule in our DFT code, with a search for lower electronic states, 3 runs (3 to 15 atoms): 34 to 98 s each on 8 vCPUs (AMD EPYC, Intel Xeon).", "HSE06-D3(BJ) single point in our DFT code, with a search for lower electronic states (114 atoms): 16 s on one H200.", "ωB97M-V single point in our DFT code, with a search for lower electronic states (114 atoms): 21 s on one H200.", "rev-vdW-DF2 single points on 3 structures in our DFT code, with a search for lower electronic states (129 atoms): 214 s on 16 vCPUs (Intel Xeon 6975P-C).", "RPBE single points on 3 structures in our DFT code, with a search for lower electronic states (129 atoms): 138 s on 16 vCPUs (AMD EPYC 9755).", "HSE06-D3(BJ) single points on 3 structures in our DFT code, with a search for lower electronic states (129 atoms): 43 s on one H100.", "ωB97M-V single points on 3 structures in our DFT code, with a search for lower electronic states (129 atoms): 83 s on one H100.", "r²SCAN+rVV10 force constants by finite differences in our DFT code, 9 runs (114 to 129 atoms): 812 to 1,920 s each on 16 vCPUs (AMD EPYC, AMD EPYC 9755, Intel Xeon, Intel Xeon 6975P-C).", "r²SCAN+rVV10 force constants by finite differences in our DFT code, 3 runs (3 to 15 atoms): 38 to 79 s each on 8 vCPUs (AMD EPYC, Intel Xeon).", "rev-vdW-DF2 single points on 4 structures in our DFT code, with a search for lower electronic states (129 atoms): 252 s on 16 vCPUs (AMD EPYC).", "RPBE single points on 4 structures in our DFT code, with a search for lower electronic states (129 atoms): 130 s on 16 vCPUs (AMD EPYC).", "HSE06-D3(BJ) single points on 4 structures in our DFT code, with a search for lower electronic states (129 atoms): 54 s on one H100.", "ωB97M-V single points on 4 structures in our DFT code, with a search for lower electronic states (129 atoms): 96 s on one H100."]}